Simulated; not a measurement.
{"formula": "ZrTaAs", "space_group": "I4/mmm", "property": "relaxed structure and formation energy", "method": {"name": "r²SCAN", "program": "dft", "known_error": "On compounds other than oxides and halides in our tests, it missed measured formation enthalpies by 0.06 eV per atom and volumes by 1.6% on average. Its competing phases and elements may have used any of our builds. Put on one zero, their energies agreed within 0.13 meV per atom in nine of ten, but about one magnetic run in fifty ended in another state."}, "notes": ["A learned potential took the relaxation's first steps, and DFT finished it. No distortion of lower symmetry was looked for, except any that an order of spins or orbitals brings, so the crystal may be unstable against one.", "The values with spin–orbit coupling rest on a further run, with no atom moved. All the others leave it out.", "The hull is built from a list of measured and predicted phases of these elements, in the same method. Most of those were relaxed by a learned potential and then loosely by DFT, which in a few left the potential's cell as it was.", "In our tests the cohesive energies of 22 transition metals missed by 0.4 eV per atom on average, and a compound carries its elements' errors in proportion.", "The states at the Fermi level are averaged over about 0.1 eV.", "The formation energy is relative to ω-Zr (lower in r²SCAN than its usual form), bcc Ta and black As (not its usual form)."], "structure": {"cell": {"a": 3.905, "c": 14.48}, "sites": [["Zr", "4e", 0, 0, 0.1727], ["Ta", "4c", 0, 0.5, 0], ["As", "4e", 0, 0, 0.3637]], "relaxed_in": "r²SCAN", "before_relaxation": {"source": "a calculated one, made by putting other elements into a structure from the Materials Project or the Crystallography Open Database and relaxing it with the learned potential PET-OMat", "space_group": "I4/mmm", "cell": {"a": 3.902, "c": 14.645}, "sites": [["Zr", "4e", 0, 0, 0.1744], ["Ta", "4c", 0, 0.5, 0], ["As", "4e", 0, 0, 0.3649]]}}, "values": {"formation_energy_eV_per_atom": -0.863, "energy_above_hull_meV_per_atom": 30, "cohesive_energy_eV_per_atom": 6.37, "band_gap_eV": 0.0, "states_at_fermi_level_per_eV_per_atom": 0.45, "unenhanced_sommerfeld_coefficient_mJ_per_K2_per_mol_of_atoms": 1.06, "density_g_per_cm3": 10.44, "volume_Å3_per_atom": 18.4, "magnetic_order": "none", "formation_energy_with_spin_orbit_eV_per_atom": -0.867, "band_gap_with_spin_orbit_eV": 0.0, "states_at_fermi_level_with_spin_orbit_per_eV_per_atom": 0.44, "dimensions_of_bonding": 3, "is_polar": false, "nearest_neighbours_Å": {"Ta–Ta": 2.76, "Zr–As": 2.77}, "neighbours": {"Zr": "5 As (1 at 2.77 and 4 at 2.81 Å), 4 Ta at 3.17 Å and 4 Zr at 3.56 Å", "Ta": "4 Ta at 2.76 Å, 4 As at 2.78 Å and 4 Zr at 3.17 Å", "As": "5 Zr (1 at 2.77 and 4 at 2.81 Å) and 4 Ta at 2.78 Å"}, "lowest_mixture_of_other_formulas": [{"formula": "ZrAs", "space_group": "P6_3/mmc", "share_of_atoms": 0.667, "formation_energy_eV_per_atom": -1.332, "structure_is_from": "the Materials Project"}, {"formula": "Ta", "space_group": "P-42_1m", "share_of_atoms": 0.333, "formation_energy_eV_per_atom": -0.01, "lies_below_the_elements_reference": true, "structure_is_from": "the Materials Project"}], "energy_above_that_mixture_meV_per_atom": 28}, "notes_on_the_results": {"notes": ["Through its 5 As, Zr shares edges with 8 Zr and 4 Ta, and corners with 4 Zr (Zr–As–Zr 158°) and 12 Ta. Through its 4 As, Ta shares edges with 4 Zr and 6 Ta, and corners with 12 Zr.", "The crystal lies 30 meV per atom above another structure of this formula, one from OQMD in space group Pnma. That structure has a formation energy of −0.893 eV per atom and 18.1 Å³ per atom, and is listed with 12 atoms in its primitive cell. On its own mesh of k-points, that structure's gap is zero in r²SCAN.", "No lower state came from starting with parallel or opposed spins."]}, "run_times": {"relaxation_and_ground_state": ["r²SCAN single point, 12 runs: from 7 s (6 atoms, 392 k-points, light settings) to 28 s (12 atoms, 200 k-points, spin-polarised, light settings) on 4 vCPUs, summing to 2.8 min.", "r²SCAN relaxation (6 atoms, 400 k-points, 6 steps): 15 s on 4 vCPUs (Intel Xeon Platinum 8488C).", "r²SCAN single point with band energies (6 atoms, 400 k-points, bands at 184 k-points): 15 s on 4 vCPUs (Intel Xeon 6975P-C).", "r²SCAN single point with density of states (6 atoms, 243 k-points, 1,944-point k-mesh for the density of states): 7 s on 4 vCPUs (Intel Xeon 6975P-C).", "r²SCAN+SOC single point with density of states (6 atoms, 243 k-points, 1,944-point k-mesh for the density of states): 26 s on 4 vCPUs (AMD EPYC 9R45).", "Together these used 16 vCPU-minutes."]}}